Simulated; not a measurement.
{"formula": "CsSrCrO4", "space_group": "P2_1/m", "property": "refractive index and optical absorption", "method": {"name": "r²SCAN+U by independent particles, moved to HSE06's gap, without excitons, local fields, phonons or spin–orbit coupling", "program": "dft", "known_error": "We have no test on magnets, and in our tests on 54 other crystals with direct gaps over 1.2 eV, it missed the refractive index measured below the gap by 3% on average."}, "notes": ["HSE06 can hold up moments and open a false gap in a compound that is really a metal, as many with one d electron or a mixed valence are.", "The onsets share the error of HSE06's gap. In our tests on 44 magnetic insulators of 3d metals, HSE06 missed the measured gap, mostly an edge of absorption, by 0.7 eV on average, and was usually too wide.", "Coordinates of k are in the reciprocal axes of the conventional cell.", "The remaining notes are on the crystal's structure and ground state.", "r²SCAN+U can choose the wrong magnetic order, or give one to a crystal that really has none."], "caution": "Some of these results are doubtful; see the notes after them.", "structure": {"cell": {"a": 6.073, "b": 5.907, "c": 7.981, "beta": 106.82}, "sites": [["Cs", "2e", 0.2057, 0.25, 0.4319], ["Sr", "2e", 0.2735, 0.25, 0.9514], ["Cr", "2e", 0.729, 0.25, 0.8327], ["O", "2e", 0.9066, 0.25, 0.7032], ["O", "2e", 0.9069, 0.25, 0.0405], ["O", "4f", 0.4519, 0.5239, 0.1925]], "relaxed_in": "r²SCAN+U (U = 1 eV on Cr)", "starting_structure": "a calculated one from the Alexandria database"}, "values": {"refractive_index_at_long_wavelengths": 1.77, "electronic_permittivity": 3.13, "refractive_index_at_589_nm": 1.81, "refractive_index_at_589_nm_by_polarisation": {"along b": 1.8, "nearly perpendicular to the ab plane": 1.8, "at 9° from a": 1.83}, "birefringence_at_long_wavelengths": 0.041, "birefringence_at_589_nm": 0.033, "abbe_number": null, "onset_of_direct_absorption_at_1_per_μm_eV": 2.52, "onset_above_band_gap_eV": 0.27, "onset_of_direct_absorption_at_10_per_μm_eV": 5.1, "direct_absorption_at_589_nm_per_μm": 0, "efficiency_of_an_ideal_solar_cell_0.5_μm_thick_by_direct_absorption_percent": 5.7}, "ground_state": {"method": "r²SCAN+U", "program": "dft", "energy_above_hull_meV_per_atom": 54, "magnetic_order": "ferromagnetic", "kind_of_order_is_decided_in_this_method": false}, "notes_on_the_results": {"notes": ["Every transition is moved up by 1.75 eV, which makes the least direct gap 2.29 eV, as in HSE06. The band gap in HSE06 is 2.25 eV, and without phonons nothing is absorbed between the two.", "The transition across r²SCAN+U's least direct gap, at the zone-boundary point k = (0, 0, 0.5), is forbidden or nearly so: its Kane energy 2|p|²/m is under 0.01 eV. No transition at that point up to 3.0 eV higher has a mean Kane energy of 1 eV.", "Some polarisation reaches 1 per μm at 2.41 eV, and at 2.69 eV all of them do, a spread of 0.28 eV. The first polarisation lies along b and the last at 19° from c, 90° apart. In between, the strongest absorption falls back to 1.8 per μm, at 2.60 eV.", "Up to 9 eV, the mean ε₂, smoothed by 0.1 eV, has 6 peaks, of which the lowest in energy and the most prominent are 0.20 at 2.7 eV, 1.6 at 5.3 eV, 1.7 at 6.2 eV and 3.7 at 7.1 eV.", "The mean index rises by 0.0438 from 656 to 486 nm, for an Abbe number of 18.5, which doesn't count, since the crystal absorbs at or near those wavelengths.", "Sunlight (AM1.5G) offers 9.8 mA/cm² above the band gap of 2.25 eV, of which a film 500 nm thick on a mirror, with no reflection at its front, absorbs 3.2. With only the radiative loss of a perfect absorber with that gap, a film's efficiency would be 5.7%. That is as uncertain as the absorption near the edge.", "The shift exceeds the gap that it corrects, so the strength of the absorption near the edge is uncertain. Where that absorption is strong, the index is uncertain too, even at long wavelengths. In a magnet one shift for all transitions is crude, and those within an ion's own shell, which colour many such crystals, are missing.", "The remaining notes are on the crystal's structure and ground state.", "The magnetic order is undecided, since the lowest states are too close to rank with confidence.", "In our tests on oxides of tetravalent or pentavalent Cr, so narrow a gap in r²SCAN with a U was typically a quarter of HSE06's. So it may be several times too narrow, though the only one that we could set against measurement was too wide."]}, "run_times": {"this_property": ["HSE06 single point with band energies (14 atoms, 24 k-points, bands at 4 k-points, spin-polarised): 61 s on 16 vCPUs (Intel Xeon).", "r²SCAN+U single point with independent-particle optics (14 atoms, 160 k-points, 80-point k-mesh for the optics, 132 bands, k·p interpolation between the k-points, spin-polarised): 41 s on 16 vCPUs (AMD EPYC).", "r²SCAN+U single point with independent-particle optics (14 atoms, 160 k-points, 1 k-point for the optics, 40 empty bands, spin-polarised): 62 s on 16 vCPUs (Intel Xeon).", "Together these used 44 vCPU-minutes."]}}